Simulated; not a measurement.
{"formula": "Cs3KSb2O5", "space_group": "Cm", "property": "band gap", "method": {"name": "HSE06, without phonons or spin–orbit coupling, but for the values that name the coupling", "program": "dft", "known_error": "In our tests on 31 oxides and halides of Zn, Cd, Ga, In, Ge, Sn or Sb, HSE06's gap was nearly always narrower than the measured one, by 0.55 eV on average."}, "notes": ["The change that spin–orbit coupling makes to the gap is from HSE06 made self-consistent with it."], "structure": {"cell": {"a": 10.647, "b": 6.636, "c": 7.881, "beta": 96.17}, "sites": [["Cs", "2a", 0, 0, 0], ["Cs", "2a", 0.3321, 0, 0.3426], ["Cs", "2a", 0.6637, 0, 0.6616], ["K", "2a", 0.9963, 0, 0.5003], ["Sb", "2a", 0.3536, 0, 0.8258], ["Sb", "2a", 0.6483, 0, 0.1843], ["O", "2a", 0.512, 0, 0.9888], ["O", "4b", 0.0923, 0.2767, 0.3092], ["O", "4b", 0.3964, 0.2228, 0.69]], "relaxed_in": "r²SCAN+rVV10", "starting_structure": "a calculated one from the Open Quantum Materials Database"}, "values": {"band_gap_eV": 3.5, "gap_type": "direct", "valence_top_at": "Γ", "conduction_bottom_at": "Γ", "least_direct_gap_eV": 3.5, "band_gap_with_spin_orbit_eV": 3.49, "least_direct_gap_with_spin_orbit_eV": 3.49}, "ground_state": {"method": "r²SCAN+rVV10", "program": "dft", "energy_above_hull_meV_per_atom": 19, "band_gap_eV": 2.73, "band_gap_with_spin_orbit_eV": 2.72, "magnetic_order": "none"}, "run_times": {"this_property": ["HSE06 single point with band energies (11 atoms, 36 k-points, bands at 3 k-points): 13 s on 16 vCPUs (AMD EPYC).", "HSE06 single point (11 atoms, 18 k-points): 15 s on 16 vCPUs (Intel Xeon).", "HSE06+SOC single point (11 atoms, 18 k-points): 68 s on 16 vCPUs (Intel Xeon).", "Together these used 26 vCPU-minutes."]}}